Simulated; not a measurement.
{"formula": "Na4Y3BiO8", "space_group": "R-3m", "property": "refractive index and optical absorption", "method": {"name": "r²SCAN by independent particles, moved to HSE06's gap, without excitons, local fields, phonons or spin–orbit coupling", "program": "dft", "known_error": "In our tests on 54 crystals with direct gaps over 1.2 eV, it missed the refractive index measured below the gap by 3% on average, while Abbe numbers were about a quarter too high, and absorption near the edge was often only half the measured."}, "notes": ["If p, d or f levels of Bi form a band edge, spin–orbit coupling mixes them, which can brighten a weak or forbidden transition, though not one that parity forbids.", "The onsets share the error of HSE06's gap. In our tests on 56 compounds of Tl, Pb or Bi, HSE06 without spin–orbit coupling missed the measured gap by 0.5 eV on average, and was usually too wide.", "Coordinates of k are in the reciprocal axes of the conventional cell.", "The remaining notes are on the crystal's structure and ground state.", "With spin–orbit coupling a gap in r²SCAN is usually too narrow, so it needn't be nearer the real one than the gap without."], "caution": "Some of these results are doubtful; see the notes after them.", "values": {"refractive_index_at_long_wavelengths": 1.94, "electronic_permittivity": 3.78, "refractive_index_at_589_nm": 1.99, "refractive_index_at_589_nm_by_polarisation": {"across c": 2.03, "along c": 1.91}, "birefringence_at_long_wavelengths": 0.115, "birefringence_at_589_nm": 0.121, "abbe_number": 27, "onset_of_direct_absorption_at_1_per_μm_eV": 4.57, "onset_above_band_gap_eV": 0.32, "onset_of_direct_absorption_at_10_per_μm_eV": 4.61, "direct_absorption_at_589_nm_per_μm": 0, "efficiency_of_an_ideal_solar_cell_0.5_μm_thick_by_direct_absorption_percent": 0.0}, "structure": {"cell": {"a": 6.864, "c": 16.566}, "sites": [["Na", "3a", 0, 0, 0], ["Na", "9e", 0.5, 0, 0], ["Y", "9d", 0.5, 0, 0.5], ["Bi", "3b", 0, 0, 0.5], ["O", "6c", 0, 0, 0.2371], ["O", "18h", 0.1608, 0.8392, 0.0937]], "relaxed_in": "r²SCAN", "starting_structure": "a calculated one from the Alexandria database"}, "ground_state": {"method": "r²SCAN", "program": "dft", "energy_above_hull_meV_per_atom": 29, "magnetic_order": "none"}, "notes_on_the_results": {"notes": ["Every transition is moved up by 0.67 eV, which makes the least direct gap 4.57 eV, as in HSE06. The band gap in HSE06 is 4.25 eV, and without phonons nothing is absorbed between the two. The calculated cell is nearly 4 copies of a smaller one, whose bands it folds together, so the least direct gap here may be an indirect gap of that smaller cell.", "The transition across r²SCAN's least direct gap, at the zone-boundary point k = (0, 0.5, 1) in this cell's folded zone, is weak: its Kane energy 2|p|²/m is 0.62 eV, as a mean over polarisations (0.06 across c and 1.7 along c). The first transition at that point whose mean Kane energy is 1 eV or more lies 0.99 eV higher. But absorption is strong just above that gap, so the transition across the least direct gap doesn't describe the edge.", "The polarisations' onsets lie close together: their spread, from where one reaches 1 per μm to where all do, is 0.04 eV.", "Up to 12 eV, the mean ε₂, smoothed by 0.1 eV, has peaks of 1.7 at 4.7 eV, 1.2 at 5.6 eV, 6.9 at 6.4 eV and 5.5 at 7.4 eV.", "Spin–orbit coupling, which is left out, narrows the band gap by 0.48 eV, and may move the onsets by as much.", "The remaining notes are on the crystal's structure and ground state.", "Without spin–orbit coupling, a wide gap in r²SCAN of an oxide of Bi is typically within about 10% of the measured edge of absorption."]}, "run_times": {"this_property": ["HSE06 single point with band energies (16 atoms, 3×3×3 k-mesh, bands at 4 k-points): 29 s on 16 vCPUs (Intel Xeon).", "r²SCAN single point with independent-particle optics (16 atoms, 4×4×4 k-mesh, 130 bands, k·p interpolation between the k-points): 68 s on 4 vCPUs (Intel Xeon).", "r²SCAN single point with independent-particle optics (16 atoms, 4×4×4 k-mesh, 1 k-point for the optics, 44 empty bands): 19 s on 4 vCPUs (Intel Xeon).", "Together these used 14 vCPU-minutes."]}}